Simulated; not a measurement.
{"what": "The passage of one Ga atom through monolayer 1T-PtSe₂ with two Se vacancies, one in each face and as close as they can be.", "series": ["Metals through monolayer 1T-PtSe₂ with two Se vacancies, one in each face and as close as they can be (the metal changes)", "Ga through openings in monolayer 1T-PtSe₂ (the opening changes)", "Ga through sheets with two chalcogen vacancies, one in each face and as close as they can be (the sheet changes)"], "method": "Plane-wave PAW DFT in our DFT code, with a smooth cutoff about 570 eV, Gaussian smearing of 0.01 eV, a dipole correction and a search for lower electronic states at each minimum and top. Structures, and every value that names no other method, are from r²SCAN+rVV10 on Γ alone, at its own lattice constant. The values of HSE06+rVV10, rev-vdW-DF2, RPBE are single points at those structures, and not their own minima or saddles. HSE06's rVV10 has our DFT code's own fitted damping. RPBE has no dispersion. Each value under energies includes the change that r²SCAN+rVV10 gave on a Γ-centred 3×3 k-mesh. The periodic cell is neutral, with one guest, and the sheet free-standing, with no substrate, metal film or field. Energies are static, with no zero-point or thermal terms, and with collinear spin and no spin–orbit coupling.", "search": "The learned potential PET-MAD-S 1.6 proposed the structures: it dropped the atom on up to ten spots of each face (or of one, where they're alike) and put it at 16 random places in the sheet, all within 3.4 Å of the defect's middle, and relaxed 15 ways through, of which 2 had their minima relaxed in DFT. The minima and tops given here were then relaxed in r²SCAN+rVV10, with every atom free and the cell fixed, the tops by a climbing elastic band. The atom was also dropped into the widest channel in r²SCAN+rVV10 itself. The path is the lowest over all those hops, which may be joined through copies by symmetry. Hops that looked far lower than the highest weren't climbed. No path was tried on which the atom stays behind in place of one of the sheet's, so a lower route may exist.", "lab_check": "The barriers are unchecked, as we found no measured one for a metal's passage through a known opening. Against related measurements, mostly on supported sheets or bulk crystals, r²SCAN+rVV10 missed two of our marks. Taking a top under the free atom's energy plus 0.3 eV as passable, it gave 4 of 5 reported outcomes (3 of them inferred with DFT's help), but not the only one that was blocked, Au at bilayer silica. For K on graphene it gave a binding 46% (0.46 eV) stronger, and a height just over 7% lower, than those on graphite, against marks of 25% and 7%. It met our marks on 6 bond lengths in graphene's holes (1.2% off on average; 4 are EXAFS fits of N-doped carbon powders) and on adatoms' sites and magnetism (5 of 6 right, but not Co's site).", "known_errors": "The search can miss a lower path or minimum. A second one, with other random starts and twice the effort, moved 5 of 58 random cases' barriers by over 0.1 eV: one down by 0.4 eV (53%), and four up by 8 to 14%. Another learned potential led DFT to a barrier over 0.1 eV lower in 2 of 27 (by 4 to 5%), and to such a deeper minimum in 1 of 28 (by 7% of its binding). Cells about twice as large moved 10 barriers by 0.05 eV on average (1.5% of their mean, but 45% of the smallest), and their binding energies by up to 7%, though the cases that depend most on the k-mesh weren't among them. In 4 cases VASP, on the same structures, differed by up to 0.02 eV in the barrier (at most 8%) and up to 0.13 eV in the binding energy (29% of that one).", "definitions": "A minimum counts if the guest has pulled none of the sheet's atoms from its place and lies within 4.2 Å of the defect's axis, or else only where no other was found. A landing is the lowest such one that an atom dropped from that side relaxed into, which can lie within the sheet, or at which the proposed paths stopped at over 1.8 Å from the middle on that side, if the way from there has the same top. A barrier is the path's top over that landing, so it leaves out the energy to get away again afterwards. The binding energy is the free atom's and the empty sheet's, less that of the deepest minimum that counts, which needn't lie on the path. A height is over the sheet's middle plane, as that lies about the atom. The solid metal is α-Ga.", "doubts": ["Some of these results are doubtful; see the notes after them."], "empty_sheet": {"cell": "Pt16Se30", "unstrained_lattice_constant_A": 3.684, "faces_are_alike": true, "widest_straight_channel_radius_to_the_nuclei_A": 2.01, "cell_moment_muB": {"r²SCAN+rVV10": 0.0, "HSE06+rVV10": 0.0, "rev-vdW-DF2": 0.0, "RPBE": 0.0}, "highest_filled_and_lowest_empty_level_from_the_upper_vacuum_eV": {"r²SCAN+rVV10": [-5.62, -4.86], "HSE06+rVV10": [-5.77, -4.76]}, "about": "This is the lowest form that was found from starts near the plain cut. One whose atoms have hopped to other sites could be lower.", "largest_move_as_the_opening_relaxed_A": 0.13}, "free_atom_moment_muB": {"r²SCAN+rVV10": 1.0, "HSE06+rVV10": 1.0, "rev-vdW-DF2": 1.0, "RPBE": 1.0}, "outcome": "In r²SCAN+rVV10 the opening holds the atom 2.5 eV more tightly than the perfect sheet does, so getting away costs more than passing.", "energies": {"barrier_from_above_eV": {"r²SCAN+rVV10": 1.01, "HSE06+rVV10": 1.02, "rev-vdW-DF2": 0.9, "RPBE": 0.86}, "binding_energy_eV": {"r²SCAN+rVV10": 4.26, "HSE06+rVV10": 4.34, "rev-vdW-DF2": 3.63, "RPBE": 2.9}, "top_over_the_free_atom_eV": {"r²SCAN+rVV10": -3.25, "HSE06+rVV10": -3.32, "rev-vdW-DF2": -2.73, "RPBE": -2.03}, "deepest_minimum_over_the_solid_metal_eV": {"r²SCAN+rVV10": -1.23}, "top_over_the_solid_metal_eV": {"r²SCAN+rVV10": -0.22}, "deepest_minimum_over_an_adatom_on_the_perfect_sheet_eV": {"r²SCAN+rVV10": -2.5, "HSE06+rVV10": -2.62, "rev-vdW-DF2": -1.91, "RPBE": -1.69}, "top_over_an_adatom_on_the_perfect_sheet_eV": {"r²SCAN+rVV10": -1.49, "HSE06+rVV10": -1.59, "rev-vdW-DF2": -1.01, "RPBE": -0.83}}, "agreement": {"barrier_from_above": "The 4 functionals span 0.16 eV (16% of r²SCAN+rVV10's value), and agree on the sign.", "binding_energy": "The 4 functionals span 1.44 eV (34% of r²SCAN+rVV10's value), and agree on the sign.", "top_over_the_free_atom": "The 4 functionals span 1.29 eV (40% of r²SCAN+rVV10's value), and agree on the sign."}, "rates": {"about": "log₁₀ of the passages a second of an atom at the upper landing, by Arrhenius's law with an assumed, and not calculated, attempt frequency of 10¹³ per second. It leaves out getting away on the far side, and the atom's leaving by easier ways.", "at_100_C": {"r²SCAN+rVV10": -0.6, "HSE06+rVV10": -0.8, "rev-vdW-DF2": 0.8, "RPBE": 1.4, "spread_in_decades": 2.2}, "at_400_C": {"r²SCAN+rVV10": 5.4, "HSE06+rVV10": 5.4, "rev-vdW-DF2": 6.3, "RPBE": 6.6, "spread_in_decades": 1.2}}, "landing_from_above": {"height_A": 0.9, "nearest_neighbours_A": {"Pt": [2.36, 2.36, 2.46]}, "guest_hirshfeld_moment_muB": 0.07, "guest_bader_charge_e": 0.82, "largest_move_of_a_sheet_atom_A": 0.3, "cell_moment_muB": {"r²SCAN+rVV10": 1.0, "HSE06+rVV10": 1.0, "rev-vdW-DF2": 1.0, "RPBE": 1.0}, "highest_filled_and_lowest_empty_level_from_the_upper_vacuum_eV": {"r²SCAN+rVV10": [-5.37, -4.98], "HSE06+rVV10": [-5.61, -4.92]}}, "top_of_the_path": {"height_A": -0.0, "nearest_neighbours_A": {"Pt": [2.29, 2.29]}, "guest_hirshfeld_moment_muB": 0.0, "guest_bader_charge_e": 0.87, "largest_move_of_a_sheet_atom_A": 0.58, "cell_moment_muB": {"r²SCAN+rVV10": 1.0, "HSE06+rVV10": 1.0, "rev-vdW-DF2": 1.0, "RPBE": 1.0}, "highest_filled_and_lowest_empty_level_from_the_upper_vacuum_eV": {"r²SCAN+rVV10": [-5.14, -4.79], "HSE06+rVV10": [-5.36, -4.83]}, "energy_of_bending_the_sheet_alone_eV": 1.52}, "path": {"about": "From above to below, in r²SCAN+rVV10, without the finer mesh. Energies count from the landing from above, and the images' include the smearing's entropy.", "steps": [{"minimum_eV": 0.0, "height_A": 0.9, "nearest_neighbours_A": {"Pt": [2.36, 2.36, 2.46]}}, {"hop": "climbed", "top_eV": 0.92, "images_height_A": [0.9, 0.45, -0.0, -0.25, -0.66, -0.89], "images_eV": [0.0, 0.31, 0.92, 0.59, 0.1, 0.0], "images_cell_moment_muB": [1.0, 1.0, 1.0, 1.0, 1.0, 1.0]}, {"minimum_eV": 0.0, "height_A": -0.9, "nearest_neighbours_A": {"Pt": [2.36, 2.36, 2.46]}}], "crosses_this_far_from_the_axis_A": 0.0}, "structures": {"about": "Cartesian positions in Å, from r²SCAN+rVV10, of the guest and of 24 of the sheet's atoms about its way.", "cell": [[14.737, 0.0, 0.0], [-7.368, 12.763, 0.0], [0.0, 0.0, 17.0]], "empty": ["Pt -0.85 1.48 0.00", "Pt -2.74 4.75 0.00", "Se -0.89 3.64 1.27", "Se -2.71 2.59 -1.27", "Pt 2.74 -4.75 0.00", "Pt 0.85 -1.48 0.00", "Se 2.71 -2.59 1.27", "Se 0.89 -3.64 -1.27", "Pt 2.72 1.57 -0.09", "Se 4.52 0.53 1.29", "Se 2.66 -0.51 -1.37", "Pt 0.90 4.73 -0.05", "Se 2.72 3.66 1.29", "Se 0.89 2.56 -1.37", "Pt 4.55 -1.58 -0.05", "Se 4.64 2.68 -1.32", "Se -4.64 -2.68 1.32", "Pt -4.55 1.58 0.05", "Se -2.66 0.51 1.37", "Se -4.52 -0.53 -1.29", "Pt -0.90 -4.73 0.05", "Pt -2.72 -1.57 0.09", "Se -0.89 -2.56 1.37", "Se -2.72 -3.66 -1.29"], "landing_from_above": ["Ga 0.79 0.46 0.95", "Pt -1.04 1.69 0.12", "Pt -2.76 4.77 -0.02", "Se -0.92 3.83 1.38", "Se -2.87 2.67 -1.41", "Pt 2.75 -4.78 -0.02", "Pt 0.94 -1.74 0.12", "Se 2.86 -2.72 1.38", "Se 0.88 -3.82 -1.41", "Pt 2.77 1.60 0.02", "Se 4.60 0.53 1.32", "Se 2.69 -0.56 -1.26", "Pt 0.92 4.79 0.00", "Se 2.76 3.72 1.32", "Se 0.86 2.61 -1.26", "Pt 4.61 -1.60 0.00", "Se 4.71 2.72 -1.42", "Se -4.62 -2.67 1.33", "Pt -4.62 1.59 0.00", "Se -2.79 0.56 1.37", "Se -4.52 -0.53 -1.31", "Pt -0.93 -4.80 0.00", "Pt -2.71 -1.57 0.08", "Se -0.92 -2.70 1.37", "Se -2.72 -3.65 -1.31"], "top_of_the_path": ["Ga 0.00 0.00 0.00", "Pt -1.15 1.98 0.00", "Pt -2.75 4.76 0.00", "Se -0.87 3.97 1.51", "Se -3.00 2.74 -1.51", "Pt 2.75 -4.76 0.00", "Pt 1.14 -1.98 0.00", "Se 3.00 -2.74 1.51", "Se 0.87 -3.97 -1.51", "Pt 2.65 1.53 -0.07", "Se 4.50 0.54 1.30", "Se 2.77 -0.65 -1.33", "Pt 0.94 4.84 0.03", "Se 2.71 3.63 1.30", "Se 0.82 2.73 -1.33", "Pt 4.66 -1.61 0.03", "Se 4.61 2.66 -1.36", "Se -4.61 -2.66 1.36", "Pt -4.66 1.61 -0.03", "Se -2.77 0.65 1.33", "Se -4.50 -0.54 -1.30", "Pt -0.94 -4.84 -0.03", "Pt -2.65 -1.53 0.07", "Se -0.82 -2.73 1.33", "Se -2.71 -3.63 -1.30"]}, "notes_on_the_results": {"doubts": ["The finer k-mesh moved r²SCAN+rVV10's binding energy from 3.98 to 4.26 eV, so it probably depends on the cell's size too."]}, "run_times": ["relaxation with r²SCAN+rVV10 in our DFT code (3 atoms): 9 s on 8 vCPUs (AMD EPYC).", "starting structures, relaxed by the learned potential PET-MAD-S 1.6 (46 atoms): 24 s on 4 vCPUs (AMD EPYC).", "r²SCAN+rVV10 relaxations in our DFT code, with searches for lower electronic states, 22 runs (46 to 47 atoms): 94 to 965 s each on 16 vCPUs (AMD EPYC, Intel Xeon).", "a search for resting places and paths, by the learned potential PET-MAD-S 1.6 (47 atoms): 538 s on 8 vCPUs (Intel Xeon).", "r²SCAN+rVV10 climbing elastic band in our DFT code, with a search for lower electronic states at its top (47 atoms): 3,672 s on 16 vCPUs (Intel Xeon).", "single points in our DFT code, with searches for lower electronic states, by r²SCAN+rVV10, rev-vdW-DF2, RPBE, 4 runs (1 to 47 atoms): 241 to 3,799 s each on 16 vCPUs (AMD EPYC, Intel Xeon).", "HSE06+rVV10 single point in our DFT code, started from r²SCAN+rVV10's, with searches for lower electronic states, 2 runs (47 atoms): 27 to 47 s each on one H100.", "single points in our DFT code, with searches for lower electronic states, by r²SCAN+rVV10 (46 atoms): 355 s on 16 vCPUs (AMD EPYC).", "HSE06+rVV10 single point in our DFT code, started from r²SCAN+rVV10's, with searches for lower electronic states, 2 runs (1 to 46 atoms): 26 to 36 s each on one H200.", "r²SCAN+rVV10 relaxation of the solid metal in our DFT code (4 atoms): 20 s on 8 vCPUs (AMD EPYC)."]}